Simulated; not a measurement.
{"formula": "Ba2AlNpTe5", "space_group": "Cmc2_1", "property": "orbital make-up of the electronic states", "method": {"name": "r²SCAN+rVV10, with Löwdin's projections of the states", "program": "our DFT code", "known_error": "In our tests on 61 crystals, our DFT code and VASP agreed within 0.05 eV on a centre and 1 point on a share nine times in ten, but another choice of orbitals often changes a share by 10 to 60% of itself, and typically moves a centre by 0.1 eV, or by 0.3 for an early metal's d and 0.7 for a metal's p."}, "notes": ["Our DFT code projects the states on free atoms' orbitals, made orthogonal by Löwdin's method, and our own script averages over energy, so counts and shares are approximate.", "A shell's centre is the mean energy of the middle 80% of its filled states, over all its element's atoms, and its marks are the means around their 10% and 90% points. Its count includes its share of the bonds, so a formally empty shell has one too.", "Energies are from the valence-band top, and states are counted down to −12 eV, or −17 for Ba 5p, Al 3p, Np 6d, Te 5s and Te 5p. A shell may have gaps between its marks, so its centre is a mean and needn't be a level. Weight in a distant band can pull a mark far out, and the centre too.", "In reality the 5f states of Np are much changed by spin–orbit coupling and by correlation, which are left out, so their figures are only a rough guide.", "The shares of the highest filled and the lowest empty state are means over any states that are degenerate with them. Those within 0.3 eV can differ, since a flatter band nearby can outweigh that state.", "The rest of the states lies in shells that aren't named, such as most elements' outer s, or in no orbital, as between the atoms. Most metals' empty p shells aren't projected on, so their neighbours' counts and shares take in part of that weight.", "The empty d shell of Ba is projected on for the shares, and not for the counts.", "The d shells of Ba and Np are wide enough to take in part of the neighbours' states, so their weight in the filled states can be too high.", "These states are calculated without spin–orbit coupling, which would split Ba 5p and Te 5p, and could mix or swap the make-up of the band edges.", "The remaining notes are on the crystal's structure and ground state.", "A partly filled 5f shell has several states in r²SCAN, and a calculation can end in one that is up to 0.1 eV per atom above the lowest, with another gap and another ranking of the magnetic orders.", "The ground state's moments on neptunium are the spins alone, without the orbital moments that spin–orbit coupling brings. The real moments on neptunium, and their order, may be quite different, or they may vanish.", "The ground state's band edges weren't searched for again with spin–orbit coupling, so its gap with that may be too wide. The ground state's two gaps alone don't show whether spin–orbit coupling has inverted the bands.", "With moments on an open 5f shell, the gap in r²SCAN+rVV10 was typically one to two thirds of HSE06's in our tests, both without spin–orbit coupling, which may narrow them.", "With spin–orbit coupling a gap in r²SCAN+rVV10 is usually too narrow, unless the bands are inverted, so it needn't be nearer the real one than the gap without.", "r²SCAN+rVV10 can choose the wrong magnetic order, or give one to a crystal that really has none."], "caution": "The crystal's structure or ground state is in some doubt; see the notes after the results.", "values": {"filled_shells": {"Ba 5p": {"electrons_per_atom": 6.0, "centre_eV": -13.3, "lower_mark_eV": -13.5, "upper_mark_eV": -12.8}, "Al 3p": {"electrons_per_atom": 1.8, "centre_eV": null, "lower_mark_eV": null, "upper_mark_eV": -2.1}, "Np 6d": {"electrons_per_atom": 2.0, "centre_eV": null, "lower_mark_eV": null, "upper_mark_eV": -1.4}, "Np 5f": {"electrons_per_atom": 4.2, "centre_eV": -0.44, "lower_mark_eV": -1.4, "upper_mark_eV": -0.2}, "Te 5s": {"electrons_per_atom": 1.7, "centre_eV": -10.56, "lower_mark_eV": -11.6, "upper_mark_eV": -8.7}, "Te 5p": {"electrons_per_atom": 4.8, "centre_eV": -2.08, "lower_mark_eV": -3.8, "upper_mark_eV": -1.0}}, "shares_within_0.3_eV_of_the_valence_band_top_percent": {"Np 5f": 76, "Te 5p": 19, "Ba 5d": 2, "Np 6d": 1, "the rest": 1}, "shares_within_0.3_eV_of_the_conduction_band_bottom_percent": {"Al 3p": 18, "Np 6d": 16, "Ba 5d": 16, "Te 5p": 13, "Np 5f": 6, "Te 5s": 5, "the rest": 26}, "shares_of_the_highest_filled_state_percent": {"Np 5f": 60, "Te 5p": 36, "Np 6d": 1, "Ba 5d": 1, "the rest": 1}, "shares_of_the_lowest_empty_state_percent": {"Al 3p": 22, "Te 5p": 14, "Te 5s": 9, "Ba 5d": 7, "Np 5f": 6, "Np 6d": 5, "the rest": 37}}, "structure": {"cell": {"a": 4.519, "b": 20.196, "c": 14.265}, "sites": [["Ba", "4a", 0, 0.1203, 0], ["Ba", "4a", 0, 0.1239, 0.3558], ["Al", "4a", 0, 0.4408, 0.2641], ["Np", "4a", 0, 0.2013, 0.6605], ["Te", "4a", 0, 0.0385, 0.6608], ["Te", "4a", 0, 0.2983, 0.0113], ["Te", "4a", 0, 0.3143, 0.3191], ["Te", "4a", 0, 0.3527, 0.677], ["Te", "4a", 0, 0.5018, 0.4222]], "relaxed_in": "r²SCAN+rVV10", "starting_structure": "a calculated one from the Alexandria database"}, "ground_state": {"method": "r²SCAN+rVV10", "program": "our DFT code", "energy_above_hull_meV_per_atom": 0, "magnetic_order": "antiferromagnetic", "kind_of_order_is_decided_in_this_method": false}, "notes_on_the_results": {"notes": ["Part of Al 3p lies far down, among the s bands, which pull its lower mark down to −11.1 eV, and can pull its centre too, which comes out at −5.07 eV, so neither is given as a value.", "Part of Np 6d lies far down, among the s bands, which pull its lower mark down to −10.5 eV, and can pull its centre too, which comes out at −3.20 eV, so neither is given as a value.", "The highest energy at which Ba 5p holds most of the states is −13.11 eV, and the next band begins 1.30 eV above that.", "The remaining notes are on the crystal's structure and ground state.", "Its orders lie further apart than couplings of spins could put them, mostly by their fillings of the 5f orbitals, so the order is in doubt."]}, "run_times": {"this_property": ["Our DFT code, r²SCAN+rVV10 single point with density of states, 2 runs (36 atoms, 36 k-points, 168-point k-mesh for the density of states, spin-polarised): 32 min each on 16 vCPUs (AMD EPYC).", "Of these, the runs added for the analysis of the shells (methods run: r²SCAN+rVV10) used 8.6 vCPU-hours.", "Of these, the runs added for the analysis of the band edges (methods run: r²SCAN+rVV10) used 8.7 vCPU-hours.", "A calculation may also rest on runs that weren't added for it."]}}